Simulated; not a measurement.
{"property": "core-level binding energies and their shifts (XPS)", "surface": "bare GaN(10-10)", "species": "Cl2 (chlorine), after a reaction on the surface. It is split into Cl (bonded to the surface's N) and Cl (bonded to the surface's Ga). Within the adsorbate 1 Cl–Cl bond opened.", "structure_from": "r²SCAN+rVV10 in our DFT code relaxed it, after a search with a learned potential. That search was for the whole adsorbate and met this product on the way, so other products may lie lower, and the barrier to it wasn't calculated. In that functional it lies at -3.25 eV from the clean slab and the free adsorbate.", "series": ["Core levels of the products of the adsorption of chlorinating gases on bare GaN(10-10), changing the gas", "Core levels of the products of the adsorption of Cl2 on the bare nonpolar faces of hexagonal semiconductors, changing the compound"], "slab": "The slab was cut from the bulk crystal, with 4 bilayers and a bare, relaxed back. The lowest 2 are held. Here its cell has 48 Ga, 48 N and 2 Cl in all, on 0.99 nm², which makes 1.01 of the added species per nm².", "definition": "A binding energy is the energy that takes one electron out of that atom's core shell, with the other electrons relaxed and the nuclei held, as in the main line of an X-ray photoelectron spectrum (XPS). It counts from the clean face's vacuum level, with the substrate's own lines held where they are on the clean face, as spectra are aligned in practice. A measured spectrum counts from the sample's Fermi level, and so lies several eV lower, so it's the distances between the lines here, the substrate's included, that compare with one. A shift is this line less the other, so that a positive one is a higher binding energy. Its initial-state part is the change in the depth of the shell's Kohn–Sham level without a hole, and its final-state part is the rest, which is negative where the hole is better screened. Satellites, multiplets and vibrations are left out.", "method": "Plane-wave PAW DFT in VASP 6.6.1, in r²SCAN, HSE06 and PBEsol, all on that one structure, with a cutoff of 450 eV, real-space projectors, Gaussian smearing of 0.05 eV, the Γ point, and the Coulomb kernel cut off across the vacuum. The PAW files are Ga_d, N_GW and Cl_GW. Each energy is the difference of two self-consistent total energies, with and without the hole (ΔSCF). The hole is spherical and has no spin, and the rest of the core is frozen. The runs have no spin. The electron leaves the slab. Our own classical correction turns the thin slab, with a hole in every cell, into a thick solid with one hole. It treats the hole as a charge in a layered dielectric (after Komsa and Pasquarello, Phys. Rev. Lett. 110, 095505, 2013), whose permittivity is the slab's own answer to a field in r²SCAN. With a hole the bands' fillings are held, with few or no empty bands, so VASP's warnings of too few bands and of their order are expected. The energy is minimised until a step gains under 3 meV, or for at most 16 steps (twice, if those still gain over 30), in PBEsol from the ground state's orbitals, and then in each other functional from the last one's. That aims at the state which grows out of the ground state, though where the hole pulls an empty level down, electrons can drift into it. Charges are Bader's, from critic2, and count the hole's own. They're only a rough guide to a shift, since a hole makes its atom's basin swell, and the border between two atoms of one element moves easily. So a species' gain of Bader electrons overstates what the hole draws from the slab, most of all where its atom is bonded to the surface. A bond here is a distance within about 0.4 Å of the sum of two covalent radii.", "scale": "The calculation gives only differences, so each functional is made to match one measured line of each element, which no shift depends on: Cl 2p3/2 at 207.39 eV in HCl gas (as given by Beach, 1985); Ga 2p3/2 at 1116.4 eV from the Fermi level in gallium (as given by the X-Ray Data Booklet), with HSE06 made to match r²SCAN on GaMe3 gas instead; N 1s at 405.52 eV in NH3 gas (as given by Jana and Herbert, 2023). ", "known_errors": "Our lab check was on OH, water and small molecules on oxides, half of them on TiO₂. r²SCAN missed 14 measured shifts between two lines of one element in one sample by 0.30 eV on average, or 11% of their mean size (HSE06 by 0.31 eV and PBEsol by 0.29 eV), and by 1.1 at most, and had the right sign in 14 of the 14 of 0.2 eV or more. It missed 4 distances between lines of unlike elements by 0.34 eV on average, or 0.16% (HSE06 by 0.26 eV and PBEsol by 0.53 eV), and by 0.5 at most. That met our own marks. It had no case like this one, with such a species on this sort of substrate, so these values' errors may be larger. The scale of Ga is set in a metallic crystal, and carries over to other materials less well. On such scales r²SCAN's binding energies of gases were off from measurements by -0.1 to +0.1 eV for Sn, -1.2 to -0.3 eV for Ti, -1.1 to -0.3 eV for Cr, +0.3 to +0.4 eV for Fe and +0.2 to +0.9 eV for Co (at most 0.3%), and no other element was tested. A distance between such a line and another element's has that error too, and shifts between like compounds should be surer. On the molecules by which we chose the PAW files, r²SCAN's shifts differed on average from those of all-electron PySCF, whose whole core relaxes, by 0.09 eV for Cl (3%; 7 molecules; 0.03 eV in the final-state part alone), 0.04 eV for Ga (2%; 4 molecules; 0.29 eV in the final-state part alone) and 0.04 eV for N (1%; 8 molecules; 0.02 eV in the final-state part alone). In tests on a few insulators and semiconductors, a line moved by 0.03 eV on average and 0.16 at most with the holes twice as far apart, at the same coverage (21 holes, in PBEsol); by 0.03 eV on average and 0.10 at most with a thicker slab (9 holes, in PBEsol); by 0.01 eV on average and 0.08 at most with a finer k-mesh (15 holes, in PBEsol); by 0.03 eV on average and 0.13 at most with a cutoff of 600 eV and exact projectors (9 holes, in r²SCAN). Between our thin slabs of one compound, the distance of the substrate's own lines from each other varies by up to about 0.4 eV (0.7 in SrTiO₃). No shift of a surface species from a free molecule was checked against measurements, and such a one also has the error of the face's vacuum level. The lines are for this coverage, and include the field of the species in the other cells. In three PBEsol tests outside metals, a quarter of the coverage moved a line by 0.14 to 0.37 eV, or 14 to 27% of the species' change to the vacuum level. A line also depends on its structure: bonds 0.02 Å shorter moved one molecule's Hf 4f by 0.22 eV.", "substrate": {"about": "Its own lines are of a hole on one atom near the clean slab's middle, which is only 5 Å under its outermost atoms, moved by their initial-state shifts to the mean of that element's atoms there.", "binding_energy_eV": {"Ga 2p3/2": {"r²SCAN": 1121.56, "HSE06": 1121.52, "PBEsol": 1121.49}, "N 1s": {"r²SCAN": 401.79, "HSE06": 401.79, "PBEsol": 402.08}}, "electronic_permittivity_in_the_slab's_middle_in_r²SCAN": 5.9, "change_of_the_vacuum_level_from_the_clean_face's_in_r²SCAN_eV": 0.54}, "lines": [{"line": "Cl 2p3/2", "atom": "Cl1", "which_is": "Cl, bonded to N of the surface", "atoms_like_it_with_itself": 1, "bond_lengths_ang": {"surface N": [1.78]}, "height_over_the_clean_face's_outermost_heavy_atom_ang": 1.5, "doubt": "Its energy was slow to settle, probably as electrons drifted into a level that the hole pulls down. So every functional's value may include some or all of that transfer, and a measured line may be split, or lie higher. ", "binding_energy_eV": {"r²SCAN": 205.09, "HSE06": 205.19, "PBEsol": 205.11}, "shifts": [{"from": "free Cl2's Cl bonded to Cl", "eV": {"r²SCAN": -2.83, "HSE06": -2.71, "PBEsol": -2.8}, "initial-state_part_in_r²SCAN_eV": -0.23, "final-state_part_in_r²SCAN_eV": -2.6}], "in_r²SCAN": {"bader_charge_without_and_with_the_hole_e": [-0.06, 0.34], "species'_gain_of_bader_electrons_with_the_hole": 0.55, "correction_for_the_hole's_images_already_included_eV": 3.18}}, {"line": "Cl 2p3/2", "atom": "Cl2", "which_is": "Cl, bonded to Ga of the surface", "atoms_like_it_with_itself": 1, "bond_lengths_ang": {"surface Ga": [2.15]}, "height_over_the_clean_face's_outermost_heavy_atom_ang": 2.2, "binding_energy_eV": {"r²SCAN": 203.4, "HSE06": 203.35, "PBEsol": 203.46}, "shifts": [{"from": "free Cl2's Cl bonded to Cl", "eV": {"r²SCAN": -4.52, "HSE06": -4.54, "PBEsol": -4.45}, "initial-state_part_in_r²SCAN_eV": -2.49, "final-state_part_in_r²SCAN_eV": -2.03}], "in_r²SCAN": {"bader_charge_without_and_with_the_hole_e": [-0.61, 0.11], "species'_gain_of_bader_electrons_with_the_hole": 0.27, "correction_for_the_hole's_images_already_included_eV": 3.45}}, {"line": "Ga 2p3/2", "atom": "Ga3", "which_is": "surface Ga bonded to 3 N, and to Cl of the species", "atoms_like_it_with_itself": 1, "bond_lengths_ang": {"N": [1.94, 1.94, 2.0], "species Cl": [2.15]}, "height_over_the_clean_face's_outermost_heavy_atom_ang": 0.1, "binding_energy_eV": {"r²SCAN": 1122.3, "HSE06": 1122.31, "PBEsol": 1122.18}, "shifts": [{"from": "the substrate's own line", "eV": {"r²SCAN": 0.74, "HSE06": 0.79, "PBEsol": 0.69}, "initial-state_part_in_r²SCAN_eV": 0.5, "final-state_part_in_r²SCAN_eV": 0.24}], "in_r²SCAN": {"bader_charge_without_and_with_the_hole_e": [1.63, 1.93], "correction_for_the_hole's_images_already_included_eV": 3.16}}, {"line": "N 1s", "atom": "N4", "which_is": "surface N bonded to 3 Ga, and to Cl of the species", "atoms_like_it_with_itself": 1, "bond_lengths_ang": {"Ga": [1.97, 1.97, 2.0], "species Cl": [1.78]}, "height_over_the_clean_face's_outermost_heavy_atom_ang": 0.0, "doubt": "Its energy was slow to settle, probably as electrons drifted into a level that the hole pulls down. So every functional's value may include some or all of that transfer, and a measured line may be split, or lie higher. ", "binding_energy_eV": {"r²SCAN": 403.6, "HSE06": 403.72, "PBEsol": 403.77}, "shifts": [{"from": "the substrate's own line", "eV": {"r²SCAN": 1.81, "HSE06": 1.93, "PBEsol": 1.69}, "initial-state_part_in_r²SCAN_eV": 1.49, "final-state_part_in_r²SCAN_eV": 0.32}], "in_r²SCAN": {"bader_charge_without_and_with_the_hole_e": [-1.11, -1.0], "correction_for_the_hole's_images_already_included_eV": 3.11}}], "agreement_of_the_functionals": {"shifts_whose_sign_they_agree_on": 4, "shifts_whose_sign_they_disagree_on": 0, "their_mean_span": "0.14 eV, or 6% of the shifts' mean size"}, "clean_face's_top_atoms'_binding_energies_in_r²SCAN_eV": ["N bonded to 3 Ga, 0.0 Å deep: 400.98", "Ga bonded to 3 N, 0.3 Å deep: 1122.21", "Ga bonded to 4 N, 0.8 Å deep: 1121.22", "N bonded to 4 Ga, 0.9 Å deep: 402.21"], "structure": {"about": "In Å, with z along the outward normal. The atoms with lines are numbered, and the rest of the species and the slab's nearest atoms follow.", "cell_ang": [[10.845, 0.0, 0.0], [-4.937, 9.095, 0.0], [0.0, 0.0, 22.0]], "atoms": ["Cl1 0.00 0.00 0.00", "Cl2 1.61 -2.97 0.71", "Ga3 1.38 -2.54 -1.39", "N4 0.43 -0.78 -1.54", "N 3.04 -2.35 -2.36", "N 0.32 -3.83 -2.36", "Ga 1.61 0.53 -2.40", "Ga -1.32 -1.06 -2.40", "Ga -1.14 2.10 -1.70", "N 0.63 2.19 -2.41", "N -2.18 0.66 -2.41", "N 1.84 -0.08 -4.24", "N -0.93 -1.58 -4.24", "Ga -0.94 5.03 -2.28", "Ga -3.71 3.53 -2.28", "N 3.24 0.68 -1.50", "N -2.34 -2.35 -1.50", "Ga 4.09 -0.91 -1.73", "Ga -1.47 -3.92 -1.73", "Ga 2.76 -1.79 -4.24", "Ga 0.00 -3.29 -4.24", "N -2.00 3.68 -1.53"]}, "run_times": ["the ground state of a slab in VASP, in PBEsol and then r²SCAN and then HSE06, with its answer to a field (98 atoms): 1,691 s on 16 vCPUs (AMD EPYC).", "a core hole of a slab in VASP, in PBEsol and then r²SCAN and then HSE06, 4 runs (98 atoms): 1,004 to 1,788 s each on 16 vCPUs (AMD EPYC, Intel Xeon)."]}